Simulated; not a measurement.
{"formula": "TiNi", "space_group": "Pm-3m", "property": "relaxed structure and ground state", "method": {"name": "PBEsol", "program": "dft", "in_general": "The crystal is relaxed with density functional theory in a plane-wave PAW code, using PBEsol, a GGA functional, with spin. DFT starts from a learned potential's guess (PET-MAD or PET-OMat) where that lies near the starting structure, and from the starting structure too where the guess goes far. A few collinear magnetic orders are tried wherever a moment survives, and the relaxation keeps the starting symmetry unless such an order lowers it. All this is at 0 K, for perfectly ordered crystals, without zero-point energy, spin–orbit coupling, a Hubbard U or long-range dispersion forces."}, "structure": {"cell": {"a": 2.97}, "sites": [["Ti", "1a", 0, 0, 0], ["Ni", "1b", 0.5, 0.5, 0.5]], "relaxed_in": "PBEsol", "starting_structure": "a calculated one from the Materials Project", "before_relaxation": {"space_group": "Pm-3m", "cell": {"a": 2.988}, "sites": [["Ti", "1a", 0, 0, 0], ["Ni", "1b", 0.5, 0.5, 0.5]]}}, "values": {"volume_Å3_per_atom": 13.1, "density_g_per_cm3": 6.75, "formation_energy_eV_per_atom": -0.36, "band_gap_eV": 0.0, "magnetic_order": "none"}, "notes_on_the_results": {"notes": ["Relaxed TiNi: space group Pm-3m, 2 atoms in the primitive cell, 13.10 Å³ per atom, 6.75 g/cm³", "Neighbours: Ti has 8 Ni at 2.57 Å and 6 Ti at 2.97 Å. Ni has 8 Ti at 2.57 Å and 6 Ni at 2.97 Å.", "Formation energy: −0.360 eV per atom, from ω-Ti (space group P6/mmm; PBEsol puts this form 14 meV per atom lower than hcp Ti) and ferromagnetic fcc Ni (space group Fm-3m).", "Magnetism: no moments. No lower state came from starting with parallel or opposed spins.", "Band gap (PBEsol): none, so it is a metal. The density of states at the Fermi level, averaged over about 0.1 eV, is 1.35 per eV per atom."]}, "run_times": {"this_calculation": ["PBEsol single point, 12 runs: from 1 s (2 atoms, 2,048 k-points, spin-polarised, light settings) to 8 s (4 atoms, 1,024 k-points, spin-polarised, light settings) on 4 vCPUs, summing to 49 s.", "PBEsol relaxation, 2 runs (2 atoms, 3 steps): 3 s (3,456 k-points) and 5 s (8,788 k-points) on 4 vCPUs (AMD EPYC).", "PBEsol single point with band energies (2 atoms, 13×13×13 k-mesh, bands at 288 k-points): 3 s on 4 vCPUs (AMD EPYC).", "Together these used 4.0 vCPU-minutes."]}}